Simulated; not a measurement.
{"formula": "C17H17BrO5", "space_group": "P2_1", "property": "electric field gradients and quadrupole couplings", "method": {"name": "r²SCAN+rVV10", "program": "dft", "known_error": "In our tests on 74 crystals, 83 quadrupole couplings of various elements lay typically 10% from the measured ones, and within 25% four times in five, though small ones can be far off."}, "notes": ["The gradients are for atoms at rest. Vzz is the tensor's principal value of largest size. A coupling is the size of eQVzz/h, for the isotope's tabulated quadrupole moment Q (Stone, IAEA, INDC(NDS)-0833, 2021). A site's number counts its element's sites in the structure's order.", "Our tests had no ²H. Where water or a CH₃, NH₃ or NH₄ group turns, a measured coupling is an average, and can be far smaller.", "The remaining notes are on the crystal's structure and ground state.", "In a crystal of molecules, the gap in r²SCAN+rVV10 was typically 35 to 45% narrower than by G₀W₀ in our tests."], "caution": "Some of these results are doubtful; see the notes after them.", "structure": {"cell": {"a": 7.282, "b": 9.179, "c": 11.758, "beta": 107.71}, "sites": [["C", "2a", 0.0074, 0, 0.1751], ["C", "2a", 0.015, 0.2721, 0.7219], ["C", "2a", 0.0363, 0.4259, 0.7367], ["C", "2a", 0.0424, 0.6922, 0.1813], ["C", "2a", 0.0791, 0.8114, 0.6774], ["C", "2a", 0.0809, 0.9337, 0.0831], ["C", "2a", 0.1017, 0.5311, 0.659], ["C", "2a", 0.1362, 0.6697, 0.7409], ["C", "2a", 0.1668, 0.7835, 0.1244], ["C", "2a", 0.2969, 0.4848, 0.6465], ["C", "2a", 0.3901, 0.3257, 0.2015], ["C", "2a", 0.3983, 0.3275, 0.321], ["C", "2a", 0.4479, 0.0619, 0.6543], ["C", "2a", 0.4552, 0.0624, 0.7736], ["C", "2a", 0.4642, 0.4438, 0.1559], ["C", "2a", 0.4788, 0.4453, 0.3941], ["C", "2a", 0.4923, 0.4446, 0.5232], ["H", "2a", 0.0081, 0.0993, 0.5091], ["H", "2a", 0.0402, 0.4264, 0.9999], ["H", "2a", 0.0669, 0.3085, 0.3835], ["H", "2a", 0.0934, 0.1607, 0.8859], ["H", "2a", 0.0917, 0.9002, 0.741], ["H", "2a", 0.1159, 0.5915, 0.2192], ["H", "2a", 0.175, 0.8358, 0.6244], ["H", "2a", 0.1881, 1.0047, 0.0637], ["H", "2a", 0.1902, 0.7252, 0.0491], ["H", "2a", 0.286, 0.6702, 0.7976], ["H", "2a", 0.3076, 0.8, 0.1901], ["H", "2a", 0.3292, 0.2333, 0.1455], ["H", "2a", 0.3414, 0.2355, 0.3574], ["H", "2a", 0.3758, 0.1508, 0.5975], ["H", "2a", 0.3969, 0.1533, 0.8102], ["H", "2a", 0.3986, 0.0206, 0.426], ["H", "2a", 0.4718, 0.8369, 0.4369], ["O", "2a", 0.0251, 0.6425, 0.8256], ["O", "2a", 0.047, 0.0452, 0.4486], ["O", "2a", 0.0509, 0.2072, 0.6391], ["O", "2a", 0.3047, 0.4867, 0.5348], ["O", "2a", 0.4335, 0.4543, 0.7322], ["Br", "2a", 0.4596, 0.4407, 0.9935]], "relaxed_in": "r²SCAN+rVV10", "starting_structure": "a measured one from the Crystallography Open Database"}, "values": {"sites": {"C1": {"Vzz_1e21_V_per_m2": -4.41, "asymmetry": 0.55}, "C2": {"Vzz_1e21_V_per_m2": 4.63, "asymmetry": 0.26}, "C3": {"Vzz_1e21_V_per_m2": -0.94, "asymmetry": 0.77}, "C4": {"Vzz_1e21_V_per_m2": -0.54, "asymmetry": 0.25}, "C5": {"Vzz_1e21_V_per_m2": 0.96, "asymmetry": 0.34}, "C6": {"Vzz_1e21_V_per_m2": 0.79, "asymmetry": 0.47}, "C7": {"Vzz_1e21_V_per_m2": 2.41, "asymmetry": 0.18}, "C8": {"Vzz_1e21_V_per_m2": 4.93, "asymmetry": 0.29}, "C9": {"Vzz_1e21_V_per_m2": 1.19, "asymmetry": 0.98}, "C10": {"Vzz_1e21_V_per_m2": -3.54, "asymmetry": 1.0}, "C11": {"Vzz_1e21_V_per_m2": 2.51, "asymmetry": 0.22}, "C12": {"Vzz_1e21_V_per_m2": 2.87, "asymmetry": 0.14}, "C13": {"Vzz_1e21_V_per_m2": 3.08, "asymmetry": 0.06}, "C14": {"Vzz_1e21_V_per_m2": 2.64, "asymmetry": 0.22}, "C15": {"Vzz_1e21_V_per_m2": -3.45, "asymmetry": 0.53}, "C16": {"Vzz_1e21_V_per_m2": 2.36, "asymmetry": 0.46}, "C17": {"Vzz_1e21_V_per_m2": 4.91, "asymmetry": 0.18}, "H1": {"Vzz_1e21_V_per_m2": 3.57, "asymmetry": 0.15, "isotope": "2H", "quadrupole_coupling_size_MHz": 0.247, "highest_NQR_line_MHz": 0.195}, "H2": {"Vzz_1e21_V_per_m2": 2.67, "asymmetry": 0.02, "isotope": "2H", "quadrupole_coupling_size_MHz": 0.185, "highest_NQR_line_MHz": 0.139}, "H3": {"Vzz_1e21_V_per_m2": 2.87, "asymmetry": 0.02, "isotope": "2H", "quadrupole_coupling_size_MHz": 0.198, "highest_NQR_line_MHz": 0.15}, "H4": {"Vzz_1e21_V_per_m2": 2.69, "asymmetry": 0.02, "isotope": "2H", "quadrupole_coupling_size_MHz": 0.186, "highest_NQR_line_MHz": 0.141}, "H5": {"Vzz_1e21_V_per_m2": 2.84, "asymmetry": 0.02, "isotope": "2H", "quadrupole_coupling_size_MHz": 0.196, "highest_NQR_line_MHz": 0.148}, "H6": {"Vzz_1e21_V_per_m2": 2.74, "asymmetry": 0.02, "isotope": "2H", "quadrupole_coupling_size_MHz": 0.189, "highest_NQR_line_MHz": 0.143}, "H7": {"Vzz_1e21_V_per_m2": 2.78, "asymmetry": 0.03, "isotope": "2H", "quadrupole_coupling_size_MHz": 0.192, "highest_NQR_line_MHz": 0.146}, "H8": {"Vzz_1e21_V_per_m2": 2.76, "asymmetry": 0.03, "isotope": "2H", "quadrupole_coupling_size_MHz": 0.19, "highest_NQR_line_MHz": 0.144}, "H9": {"Vzz_1e21_V_per_m2": 2.74, "asymmetry": 0.03, "isotope": "2H", "quadrupole_coupling_size_MHz": 0.189, "highest_NQR_line_MHz": 0.144}, "H10": {"Vzz_1e21_V_per_m2": 2.63, "asymmetry": 0.07, "isotope": "2H", "quadrupole_coupling_size_MHz": 0.182, "highest_NQR_line_MHz": 0.139}, "H11": {"Vzz_1e21_V_per_m2": 2.69, "asymmetry": 0.02, "isotope": "2H", "quadrupole_coupling_size_MHz": 0.186, "highest_NQR_line_MHz": 0.141}, "H12": {"Vzz_1e21_V_per_m2": 2.91, "asymmetry": 0.07, "isotope": "2H", "quadrupole_coupling_size_MHz": 0.201, "highest_NQR_line_MHz": 0.154}, "H13": {"Vzz_1e21_V_per_m2": 2.88, "asymmetry": 0.06, "isotope": "2H", "quadrupole_coupling_size_MHz": 0.199, "highest_NQR_line_MHz": 0.152}, "H14": {"Vzz_1e21_V_per_m2": 2.88, "asymmetry": 0.06, "isotope": "2H", "quadrupole_coupling_size_MHz": 0.199, "highest_NQR_line_MHz": 0.152}, "H15": {"Vzz_1e21_V_per_m2": 2.89, "asymmetry": 0.06, "isotope": "2H", "quadrupole_coupling_size_MHz": 0.199, "highest_NQR_line_MHz": 0.153}, "H16": {"Vzz_1e21_V_per_m2": 2.72, "asymmetry": 0.05, "isotope": "2H", "quadrupole_coupling_size_MHz": 0.188, "highest_NQR_line_MHz": 0.144}, "H17": {"Vzz_1e21_V_per_m2": 2.7, "asymmetry": 0.07, "isotope": "2H", "quadrupole_coupling_size_MHz": 0.187, "highest_NQR_line_MHz": 0.143}, "O1": {"Vzz_1e21_V_per_m2": 14.5, "asymmetry": 0.62, "isotope": "17O", "quadrupole_coupling_size_MHz": 8.95, "highest_NQR_line_MHz": 2.52}, "O2": {"Vzz_1e21_V_per_m2": 16.6, "asymmetry": 0.97, "isotope": "17O", "quadrupole_coupling_size_MHz": 10.3, "highest_NQR_line_MHz": 2.73}, "O3": {"Vzz_1e21_V_per_m2": -16.8, "asymmetry": 0.05, "isotope": "17O", "quadrupole_coupling_size_MHz": 10.4, "highest_NQR_line_MHz": 3.11}, "O4": {"Vzz_1e21_V_per_m2": 15.2, "asymmetry": 0.33, "isotope": "17O", "quadrupole_coupling_size_MHz": 9.43, "highest_NQR_line_MHz": 2.77}, "O5": {"Vzz_1e21_V_per_m2": -14.3, "asymmetry": 0.05, "isotope": "17O", "quadrupole_coupling_size_MHz": 8.85, "highest_NQR_line_MHz": 2.65}, "Br": {"Vzz_1e21_V_per_m2": 73.1, "asymmetry": 0.07, "Vzz_axis": "along c (towards a neighbouring C)", "isotope": "79Br", "quadrupole_coupling_size_MHz": 546, "highest_NQR_line_MHz": 273}}}, "ground_state": {"method": "r²SCAN+rVV10", "program": "dft", "energy_above_hull_meV_per_atom": 213, "magnetic_order": "none"}, "notes_on_the_results": {"notes": ["Among the atoms of Br, Vzz lies along 2 different directions.", "By Löwdin's projections, Br's p orbital along the axis of Vzz holds 1.19 electrons, and the two across it 1.94 each on average. These counts move charge from anions to cations, so they compare only between sites with like neighbours, and to about 0.03 electron. In our tests such counts followed large changes of a gradient, but not always those of about 10%.", "Where the asymmetry is near 1, Vzz's sign and axis say little."]}, "run_times": {"this_property": ["r²SCAN+rVV10 single point with electric field gradients (80 atoms, 48 k-points): 52 s on 16 vCPUs (Intel Xeon).", "r²SCAN+rVV10 single point (80 atoms, 48 k-points): 73 s on 16 vCPUs (Intel Xeon).", "Together these used 33 vCPU-minutes."]}}